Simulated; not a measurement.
{"series": "decomposition of an adsorbed fragment, as the top layers change (reaction: BCl* → B* + Cl*; crystal: Si; face: (001)-2×1; cover of the other sites: none; site: neighbouring atoms of two dimers in one row, bridged)", "what_changes": "the top layers", "about": "These values are gathered from the members' own records, and the series may have further members that aren't given here. A pair of members is compared in the methods that have both. The methods disagree on it if two put it in opposite orders, each by more than any stated margin, and it's otherwise too close to tell if one is within that margin. Signs are counted likewise. A percentage is null where the mean size is within the margin. Agreement between methods doesn't show that they're right.", "quantities": [{"quantity": "the barrier from the lowest earlier minimum on the surface to the saddle, in eV", "methods_and_checks": ["Plane-wave PAW DFT on slabs in the DFT code, with no zero-point terms. A learned potential proposed the structures, r²SCAN+rVV10 converged them, and any other method is a single point on those. This sort of step missed our check against measurements. Against a barrier that we estimated from the measured lifetime of SiH₃ on Si(001) and an assumed prefactor, with zero-point terms added and the lowest of our mechanisms, r²SCAN+rVV10 was 0.34 eV too low (36% of its size). On the same structures the error was 0.34 eV (37%) in HSE06-D3(BJ), 0.53 eV (56%) in rev-vdW-DF2, 0.40 eV (43%) in RPBE. RPBE has no dispersion term, so can put a state that dispersion binds, as it does a large adsorbed molecule, far too high. The methods' agreement is therefore also counted without it."], "members": [{"member": "the crystal's own, bridging neighbouring atoms of two dimers in one row (Si and Si)", "note": "Its own record lists a doubt.", "r²SCAN+rVV10": 1.39, "HSE06-D3(BJ)": 1.47, "rev-vdW-DF2": 1.09, "RPBE": 1.07}, {"member": "with its top layer of Ge, bridging neighbouring atoms of two dimers in one row (Ge and Ge)", "note": "Its own record lists a doubt.", "r²SCAN+rVV10": 1.27, "HSE06-D3(BJ)": 1.42, "rev-vdW-DF2": 1.12, "RPBE": 1.17}], "agreement": {"margin": 0.03, "all methods but RPBE": {"on_each_member's_sign": {"agree": 2, "disagree": 0}, "on_each_pair's_order": {"agree": 0, "disagree": 0, "too_close_to_tell": 1}}, "all methods": {"on_each_member's_sign": {"agree": 2, "disagree": 0}, "on_each_pair's_order": {"agree": 0, "disagree": 1}}, "HSE06-D3(BJ) against r²SCAN+rVV10": {"on_each_member's_sign": {"agree": 2, "disagree": 0}, "on_each_pair's_order": {"agree": 1, "disagree": 0}, "mean_difference": 0.115, "mean_absolute_difference_as_percent_of_the_mean_size": 8.6, "mean_absolute_difference_in_changes_between_members_as_percent_of_their_mean_size": 58.3}, "rev-vdW-DF2 against r²SCAN+rVV10": {"on_each_member's_sign": {"agree": 2, "disagree": 0}, "on_each_pair's_order": {"agree": 0, "disagree": 0, "too_close_to_tell": 1}, "mean_difference": -0.225, "mean_absolute_difference_as_percent_of_the_mean_size": 16.9, "mean_absolute_difference_in_changes_between_members_as_percent_of_their_mean_size": 125.0}, "RPBE against r²SCAN+rVV10": {"on_each_member's_sign": {"agree": 2, "disagree": 0}, "on_each_pair's_order": {"agree": 0, "disagree": 1}, "mean_difference": -0.21, "mean_absolute_difference_as_percent_of_the_mean_size": 15.8, "mean_absolute_difference_in_changes_between_members_as_percent_of_their_mean_size": 183.3}}}, {"quantity": "the largest rise on the whole way from the reactants to the products, any desorption included, in eV", "methods_and_checks": ["Plane-wave PAW DFT on slabs in the DFT code, with no zero-point terms. A learned potential proposed the structures, r²SCAN+rVV10 converged them, and any other method is a single point on those. This sort of step missed our check against measurements. Against a barrier that we estimated from the measured lifetime of SiH₃ on Si(001) and an assumed prefactor, with zero-point terms added and the lowest of our mechanisms, r²SCAN+rVV10 was 0.34 eV too low (36% of its size). On the same structures the error was 0.34 eV (37%) in HSE06-D3(BJ), 0.53 eV (56%) in rev-vdW-DF2, 0.40 eV (43%) in RPBE. RPBE has no dispersion term, so can put a state that dispersion binds, as it does a large adsorbed molecule, far too high. The methods' agreement is therefore also counted without it."], "members": [{"member": "the crystal's own, bridging neighbouring atoms of two dimers in one row (Si and Si)", "note": "Its own record lists a doubt.", "r²SCAN+rVV10": 1.39, "HSE06-D3(BJ)": 1.47, "rev-vdW-DF2": 1.09, "RPBE": 1.07}, {"member": "with its top layer of Ge, bridging neighbouring atoms of two dimers in one row (Ge and Ge)", "note": "Its own record lists a doubt.", "r²SCAN+rVV10": 1.27, "HSE06-D3(BJ)": 1.42, "rev-vdW-DF2": 1.12, "RPBE": 1.17}], "agreement": {"margin": 0.03, "all methods but RPBE": {"on_each_member's_sign": {"agree": 2, "disagree": 0}, "on_each_pair's_order": {"agree": 0, "disagree": 0, "too_close_to_tell": 1}}, "all methods": {"on_each_member's_sign": {"agree": 2, "disagree": 0}, "on_each_pair's_order": {"agree": 0, "disagree": 1}}, "HSE06-D3(BJ) against r²SCAN+rVV10": {"on_each_member's_sign": {"agree": 2, "disagree": 0}, "on_each_pair's_order": {"agree": 1, "disagree": 0}, "mean_difference": 0.115, "mean_absolute_difference_as_percent_of_the_mean_size": 8.6, "mean_absolute_difference_in_changes_between_members_as_percent_of_their_mean_size": 58.3}, "rev-vdW-DF2 against r²SCAN+rVV10": {"on_each_member's_sign": {"agree": 2, "disagree": 0}, "on_each_pair's_order": {"agree": 0, "disagree": 0, "too_close_to_tell": 1}, "mean_difference": -0.225, "mean_absolute_difference_as_percent_of_the_mean_size": 16.9, "mean_absolute_difference_in_changes_between_members_as_percent_of_their_mean_size": 125.0}, "RPBE against r²SCAN+rVV10": {"on_each_member's_sign": {"agree": 2, "disagree": 0}, "on_each_pair's_order": {"agree": 0, "disagree": 1}, "mean_difference": -0.21, "mean_absolute_difference_as_percent_of_the_mean_size": 15.8, "mean_absolute_difference_in_changes_between_members_as_percent_of_their_mean_size": 183.3}}}, {"quantity": "the reaction energy, in eV", "methods_and_checks": ["Plane-wave PAW DFT on slabs in the DFT code, with no zero-point terms. A learned potential proposed the structures, r²SCAN+rVV10 converged them, and any other method is a single point on those. This sort of step missed our check against measurements. Against a barrier that we estimated from the measured lifetime of SiH₃ on Si(001) and an assumed prefactor, with zero-point terms added and the lowest of our mechanisms, r²SCAN+rVV10 was 0.34 eV too low (36% of its size). On the same structures the error was 0.34 eV (37%) in HSE06-D3(BJ), 0.53 eV (56%) in rev-vdW-DF2, 0.40 eV (43%) in RPBE. RPBE has no dispersion term, so can put a state that dispersion binds, as it does a large adsorbed molecule, far too high. The methods' agreement is therefore also counted without it."], "members": [{"member": "the crystal's own, bridging neighbouring atoms of two dimers in one row (Si and Si)", "note": "Its own record lists a doubt.", "r²SCAN+rVV10": 0.17, "HSE06-D3(BJ)": 0.32, "rev-vdW-DF2": 0.02, "RPBE": -0.06}, {"member": "with its top layer of Ge, bridging neighbouring atoms of two dimers in one row (Ge and Ge)", "note": "Its own record lists a doubt.", "r²SCAN+rVV10": 0.31, "HSE06-D3(BJ)": 0.41, "rev-vdW-DF2": 0.37, "RPBE": 0.23}], "agreement": {"margin": 0.03, "all methods but RPBE": {"on_each_member's_sign": {"agree": 1, "disagree": 0, "too_close_to_tell": 1}, "on_each_pair's_order": {"agree": 1, "disagree": 0}}, "all methods": {"on_each_member's_sign": {"agree": 1, "disagree": 1}, "on_each_pair's_order": {"agree": 1, "disagree": 0}}, "HSE06-D3(BJ) against r²SCAN+rVV10": {"on_each_member's_sign": {"agree": 2, "disagree": 0}, "on_each_pair's_order": {"agree": 1, "disagree": 0}, "mean_difference": 0.125, "mean_absolute_difference_as_percent_of_the_mean_size": 52.1, "mean_absolute_difference_in_changes_between_members_as_percent_of_their_mean_size": 35.7}, "rev-vdW-DF2 against r²SCAN+rVV10": {"on_each_member's_sign": {"agree": 1, "disagree": 0, "too_close_to_tell": 1}, "on_each_pair's_order": {"agree": 1, "disagree": 0}, "mean_difference": -0.045, "mean_absolute_difference_as_percent_of_the_mean_size": 43.8, "mean_absolute_difference_in_changes_between_members_as_percent_of_their_mean_size": 150.0}, "RPBE against r²SCAN+rVV10": {"on_each_member's_sign": {"agree": 1, "disagree": 1}, "on_each_pair's_order": {"agree": 1, "disagree": 0}, "mean_difference": -0.155, "mean_absolute_difference_as_percent_of_the_mean_size": 64.6, "mean_absolute_difference_in_changes_between_members_as_percent_of_their_mean_size": 107.1}}}]}